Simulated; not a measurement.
{"formula": "IrPCl2", "space_group": "P3m1", "property": "band gap", "method": {"name": "HSE06, without phonons or spin–orbit coupling, but for the values that name the coupling", "program": "dft", "known_error": "We have no test on such crystals, and in our tests on nine compounds of Pd, Pt or Ir without moments, none an oxide, fluoride or chloride, HSE06 missed the measured gap by 0.3 eV on average, either way."}, "notes": ["If this gap lies between the filled and the empty d levels of Ir, excitations within that shell can absorb light far below it.", "HSE06's band edges were sought on its k-mesh, at points where the ground state's bands lie at or near their edges, and where its own levels pointed to a narrower gap. So a place that symmetry doesn't fix is usually taken from those bands, and is only rough.", "The change that spin–orbit coupling makes to the gap is from HSE06 made self-consistent with it.", "Coordinates of k are in the reciprocal axes of the conventional cell."], "structure": {"cell": {"a": 3.486, "c": 7.612}, "sites": [["Ir", "1a", 0, 0, 0], ["P", "1b", "1/3", "2/3", 0.1333], ["Cl", "1b", "1/3", "2/3", 0.3989], ["Cl", "1c", "2/3", "1/3", 0.7853]], "relaxed_in": "r²SCAN+rVV10", "starting_structure": "a calculated one from the Alexandria database"}, "values": {"band_gap_eV": 3.47, "gap_type": "indirect", "valence_top_at": "near k = (0.3, 0.06, 0.29)", "conduction_bottom_at": "H", "least_direct_gap_eV": 3.74, "least_direct_gap_at": "H", "band_gap_with_spin_orbit_eV": 3.09, "least_direct_gap_with_spin_orbit_eV": 3.3}, "ground_state": {"method": "r²SCAN+rVV10", "program": "dft", "energy_above_hull_meV_per_atom": 0, "band_gap_eV": 2.62, "band_gap_with_spin_orbit_eV": 2.3, "magnetic_order": "none"}, "run_times": {"this_property": ["HSE06 single point with band energies, 2 runs (4 atoms): 8 s (75 k-points, bands at 3 k-points) and 14 s (144 k-points, bands at 5 k-points) on 16 vCPUs (AMD EPYC).", "HSE06+SOC single point with band energies (4 atoms, 75 k-points, bands at 3 k-points): 31 s on 16 vCPUs (AMD EPYC).", "Together these used 14 vCPU-minutes."]}}